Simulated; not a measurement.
{"material": "amorphous Hf₅₀Mg₅₀ oxide", "family": "amorphous high-κ oxides", "design": {"base": "Hf", "second": "Mg", "second_percent": 50, "third": null, "third_percent": 0, "fourth": null, "fourth_percent": 0, "nitrogen": 0}, "nominal_atomic_percent": {"Hf": 20.0, "Mg": 20.0, "O": 60.0}, "method": "One cell of this glass, which learned potentials quenched from the melt and DFT then relaxed. One cell's values scatter about the glass's. Springs kept the hot anions from pairing. So fast a quench leaves more disorder than a real glass has, and the composition may really crystallise or unmix. VASP then calculated the cells in r²SCAN+rVV10 at one k-point, without spin. A cell counts as relaxed if no force is over 0.15 eV/Å. A learned potential proposes how the ions follow a strain or a field, and directions in which it slides are pinned. That can leave one cell's modulus a fifth too high. The moduli are Voigt's averages, an upper bound. Neighbours are counted within 1.32 times the cation's usual distance to its three nearest anions, and their means are over the cations. The mean bond length averages each kind of bond's median. The formation energy is from the elements' crystals and molecules, whose runs had their own cutoff and k-meshes, with no correction. The electrons' responses are plain r²SCAN's. The spectrum is of independent electrons on a finer mesh, with the empty bands raised by HSE06's shift. Tauc's line is fitted where α is 30,000 to 200,000 per cm, and no gap is given where it ends well below the cells' lowest transitions. The index is at 633 nm, from ε∞ in a finite field, with that spectrum's dispersion.", "check_against_measurements": {"summary": "Against measurements on dense films and bulk glasses of oxides and oxynitrides, this method's mean error, and its root-mean-square error in a change, were: density 1% low and 5% (45 cases); Young's modulus 18% low and 21% (29 cases); index 1% high and 3% (34 cases); dielectric constant κ 3% low and 37% (76 cases); Tauc gap 13% low and 23% (31 cases, and 1 with no value). Over amorphous materials of all sorts, they were 1% high and 2% for 50 bond lengths, and 1% high and 13% for 53 coordination numbers. No formation energy or thermal conductivity was compared.", "properties": {"density": {"bar": "met", "least_change_taken_as_resolved": "12%"}, "Young's modulus": {"bar": "missed, with an error in a change of 21% (23% among films), against a bar of 11% and 64% for predicting no change", "least_change_taken_as_resolved": "26%"}, "refractive index": {"bar": "missed, with an error in a change of 4.1% among films, against a bar of 3.5% and 19% for predicting no change", "least_change_taken_as_resolved": "7%"}, "dielectric constant κ": {"bar": "missed, with an error in a change of 37% (45% among films), against a bar of 15% and 90% for predicting no change", "least_change_taken_as_resolved": "57%"}, "Tauc gap": {"bar": "missed, with an error in a change of 23%, against a bar of 9% and 39% for predicting no change", "least_change_taken_as_resolved": "26%"}, "mean bond length": {"bar": "missed, with an error in a change of 2.7% among films, against a bar of 2% and 22% for predicting no change", "least_change_taken_as_resolved": "4%"}, "mean coordination number": {"bar": "missed, with an error in a change of 13% (15% among films), against a bar of 10% and 69% for predicting no change", "least_change_taken_as_resolved": "17%"}}}, "atoms_in_the_cell": {"Hf": 20, "Mg": 20, "O": 60}, "density_g_per_cm3": 7.168, "youngs_modulus_gpa": 136.515, "mean_coordination": 5.65, "mean_bond_length_angstrom": 2.082, "formation_energy_ev_per_atom": -3.378, "static_dielectric_constant": 16.925, "refractive_index": 1.949, "tauc_gap_ev": 5.424, "bulk_modulus_gpa": 119.572, "shear_modulus_gpa": 52.116, "electronic_dielectric_constant": 3.7, "hse06_gap_between_levels_at_gamma_ev": 5.201, "failures": [], "structure_from_the_learned_potential": {"cubic_cell_side_angstrom": 10.522, "positions_angstrom": {"Hf": [[4.27, 8.33, 3.527], [4.377, 5.166, 3.414], [3.392, 9.898, 9.563], [6.877, 7.172, 5.795], [9.61, 6.812, 7.693], [6.956, 3.133, 1.635], [4.467, 3.056, 10.033], [4.418, 10.198, 6.533], [6.537, 8.756, 8.945], [3.815, 6.356, 0.025], [9.03, 6.177, 0.68], [1.576, 7.198, 4.987], [9.83, 1.928, 2.681], [9.531, 0.227, 8.442], [1.672, 2.899, 4.58], [4.74, 3.508, 6.759], [3.866, 7.032, 7.185], [6.886, 5.268, 8.836], [9.332, 4.644, 4.65], [7.104, 10.216, 3.815]], "Mg": [[8.475, 10.476, 0.888], [9.591, 3.31, 7.377], [0.27, 8.414, 10.054], [6.497, 7.606, 1.428], [4.733, 1.694, 4.191], [2.002, 10.457, 4.263], [9.296, 7.783, 3.278], [9.364, 3.272, 10.189], [7.119, 2.561, 4.965], [1.298, 4.877, 9.981], [5.515, 0.329, 1.194], [1.7, 4.807, 7.105], [1.697, 7.928, 1.831], [2.718, 2.416, 1.799], [1.21, 0.38, 0.323], [6.774, 1.484, 8.668], [1.356, 9.707, 7.061], [1.136, 5.135, 2.332], [1.888, 1.996, 7.737], [9.792, 0.066, 5.263]], "O": [[0.641, 9.044, 5.107], [5.234, 3.739, 4.734], [3.022, 8.874, 7.817], [2.889, 5.973, 8.654], [7.722, 4.429, 0.226], [8.778, 4.967, 8.316], [8.899, 10.379, 2.782], [5.458, 6.702, 4.441], [7.831, 8.516, 4.638], [5.146, 5.001, 9.985], [2.022, 9.007, 0.208], [3.718, 2.557, 8.333], [5.556, 5.668, 7.171], [5.806, 9.172, 2.417], [0.865, 1.775, 1.512], [0.308, 3.979, 5.827], [5.168, 3.939, 2.015], [2.809, 6.742, 3.405], [7.674, 10.208, 8.092], [8.16, 3.367, 3.318], [6.151, 3.363, 8.3], [0.052, 0.883, 6.91], [7.267, 6.99, 10.172], [6.224, 1.409, 2.865], [9.987, 10.211, 10.325], [4.647, 8.057, 9.746], [4.748, 6.733, 1.856], [5.542, 8.377, 6.947], [0.133, 6.332, 3.802], [2.743, 3.249, 6.236], [10.308, 6.623, 9.559], [1.758, 0.422, 8.936], [6.88, 9.68, 0.181], [0.782, 3.609, 8.509], [8.762, 2.07, 8.758], [3.686, 0.942, 0.477], [5.347, 1.647, 6.161], [0.775, 6.548, 6.713], [2.957, 1.594, 3.591], [10.259, 8.803, 8.015], [10.214, 7.776, 1.445], [2.831, 3.758, 0.339], [2.039, 6.233, 0.872], [2.65, 0.461, 6.157], [6.115, 1.971, 0.126], [5.133, 10.482, 8.529], [10.319, 4.625, 0.826], [2.674, 9.286, 2.873], [3.044, 5.811, 5.877], [7.993, 6.63, 2.333], [0.152, 3.665, 3.341], [3.357, 8.363, 5.454], [8.621, 1.944, 1.051], [2.635, 4.119, 3.24], [8.262, 3.639, 5.958], [8.662, 6.269, 5.719], [7.598, 7.334, 7.788], [7.986, 0.829, 5.14], [5.139, 10.061, 4.641], [0.442, 1.237, 4.245]]}}, "structure_relaxed_by_dft": {"cubic_cell_side_angstrom": 10.513, "positions_angstrom": {"Hf": [[4.276, 8.32, 3.524], [4.361, 5.164, 3.428], [3.4, 9.882, 9.557], [6.871, 7.163, 5.8], [9.611, 6.809, 7.678], [6.949, 3.14, 1.634], [4.47, 3.064, 10.033], [4.414, 10.18, 6.529], [6.536, 8.744, 8.936], [3.8, 6.347, 0.026], [9.021, 6.174, 0.676], [1.575, 7.191, 4.981], [9.809, 1.933, 2.678], [9.525, 0.23, 8.432], [1.662, 2.891, 4.572], [4.73, 3.506, 6.758], [3.86, 7.017, 7.165], [6.885, 5.256, 8.826], [9.319, 4.646, 4.64], [7.097, 10.209, 3.815]], "Mg": [[8.486, 10.461, 0.884], [9.58, 3.31, 7.365], [0.276, 8.408, 10.042], [6.49, 7.574, 1.435], [4.718, 1.681, 4.195], [1.987, 10.449, 4.254], [9.276, 7.781, 3.278], [9.353, 3.277, 10.167], [7.102, 2.571, 4.954], [1.29, 4.886, 9.969], [5.518, 0.34, 1.199], [1.705, 4.791, 7.099], [1.676, 7.922, 1.835], [2.714, 2.426, 1.798], [1.241, 0.388, 0.328], [6.764, 1.468, 8.665], [1.362, 9.709, 7.061], [1.128, 5.121, 2.326], [1.887, 1.996, 7.733], [9.779, 0.062, 5.269]], "O": [[0.641, 9.036, 5.108], [5.232, 3.741, 4.731], [3.029, 8.865, 7.811], [2.886, 5.958, 8.65], [7.712, 4.431, 0.216], [8.786, 4.958, 8.316], [8.885, 10.36, 2.778], [5.447, 6.704, 4.447], [7.82, 8.515, 4.655], [5.151, 5.012, 9.978], [2.033, 8.991, 0.214], [3.706, 2.582, 8.33], [5.544, 5.661, 7.165], [5.82, 9.159, 2.406], [0.864, 1.78, 1.518], [0.306, 3.991, 5.821], [5.156, 3.944, 2.01], [2.818, 6.724, 3.412], [7.675, 10.18, 8.065], [8.149, 3.372, 3.307], [6.145, 3.355, 8.299], [0.063, 0.892, 6.902], [7.276, 6.996, 10.173], [6.217, 1.412, 2.871], [10.003, 10.217, 10.31], [4.651, 8.05, 9.745], [4.735, 6.734, 1.858], [5.538, 8.366, 6.94], [0.136, 6.328, 3.788], [2.736, 3.226, 6.228], [10.306, 6.614, 9.55], [1.774, 0.414, 8.916], [6.881, 9.702, 0.16], [0.777, 3.602, 8.506], [8.744, 2.066, 8.749], [3.676, 0.949, 0.476], [5.334, 1.64, 6.156], [0.811, 6.555, 6.724], [2.948, 1.588, 3.585], [10.243, 8.792, 7.998], [10.182, 7.788, 1.435], [2.831, 3.781, 0.339], [2.026, 6.232, 0.881], [2.652, 0.451, 6.136], [6.11, 1.978, 0.131], [5.132, 10.484, 8.523], [10.304, 4.616, 0.829], [2.666, 9.261, 2.885], [3.054, 5.772, 5.851], [7.986, 6.597, 2.354], [0.145, 3.663, 3.342], [3.355, 8.338, 5.458], [8.607, 1.941, 1.048], [2.627, 4.112, 3.236], [8.245, 3.651, 5.953], [8.675, 6.275, 5.716], [7.594, 7.31, 7.786], [7.984, 0.845, 5.13], [5.131, 10.039, 4.631], [0.425, 1.227, 4.238]]}}, "run_times": ["melt and quench on the learned potential PET-MAD-S 1.6 (with VASP's single points, to correct its pressure), 6 runs (100 atoms): 4,756 to 6,563 s each on 4 vCPUs (AMD EPYC).", "r²SCAN+rVV10 relaxation in VASP, 6 runs (100 atoms): 253 to 462 s each on 16 vCPUs (AMD EPYC, Intel Xeon).", "r²SCAN response to a field in VASP, 4 runs (100 atoms): 616 to 1,814 s each on 16 vCPUs (AMD EPYC, Intel Xeon).", "r²SCAN+rVV10 force constants in VASP, 4 runs (100 atoms): 693 to 1,079 s each on 16 vCPUs (AMD EPYC).", "r²SCAN+rVV10 elastic constants in VASP, 6 runs (100 atoms): 748 to 1,089 s each on 16 vCPUs (AMD EPYC, Intel Xeon).", "HSE06 levels in VASP, 4 runs (100 atoms): 142 to 311 s each on 16 vCPUs (AMD EPYC).", "r²SCAN optical spectrum in VASP, 4 runs (100 atoms): 419 to 803 s each on 16 vCPUs (AMD EPYC, Intel Xeon)."]}